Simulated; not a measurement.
{"material": "amorphous SiO₂/largely crystalline HfO₂ with an oxide layer of 75% Dy and 25% Rb", "family": "dipole layers between amorphous silica and largely crystalline hafnia", "design": {"dopant": "Rb", "codopant": "Dy", "share": 75}, "added_cations_1e14_per_cm2": {"Dy": 5.44, "Rb": 1.81}, "method": "Learned potentials made this structure. NEP89 quenched the two films, and PET-MAD relaxed them, and then, with every mass set to 25 u, melted the middle of the stack at 5000 K, held it at 3200 K for 4.5 ps, cooled it to 1400 K in 9 ps and then to 100 K, and relaxed it. r²SCAN in our DFT code at 500 eV (PAW, Γ point, dipole correction) then relaxed it for up to 12 steps, towards 0.12 eV/Å. Atoms tagged 0 stayed where the potentials put them, and those tagged 2 moved as one body. The undoped stacks' and crystalline oxides' values were calculated beforehand in our DFT code, with the same PAW files. A threshold shift is the vacuum step of a blank, which is the same stack with a layer of HfO₂, less this stack's. The learned potential is poor for open 4f shells, so it melted Y in place of Dy, and only the DFT relaxation tells the two apart. There Dy is trivalent, with its 4f electrons held in the core, so their levels are left out of the gap.", "check_against_measurements": "This method missed its check: for six elements, differences between mean shifts were 0.32 V off, where 0.25 was allowed and predicting no change gives 0.44. That supports a large change's direction, and not its size. The other quantities are unchecked. Measured with Dy alone, in other stacks: about −0.25 V from a 1 nm cap, of which an unknown share reached the interface (Van Elshocht et al., Journal of Vacuum Science and Technology B 27, 209, 2009). No measured shift was compared for Rb.", "limits": "There is no silicon channel, gate metal or fixed charge, and the layer was put at the interface by hand. The potentials have no explicit long-range electrostatics. PET-MAD's energies favour large dipoles more than r²SCAN's do, so it probably exaggerates differences between layers. The slab's free faces can set its gap. The melt's height is fixed by an assumed volume for each oxide, which the added thickness mostly repeats.", "note": "This is one small glass. Its step scatters from glass to glass by 0.6 to 1.2 V, depending on the layer, so only the mean of many is a prediction. A state's shares are as our DFT code divides it among the atoms, and another division would give other shares.", "caution": "Some of these results are doubtful; see the notes after them.", "zero_of_the_shifts": "The blank only adds HfO₂ to HfO₂, which should shift nothing, yet its vacuum step lies 0.26 ± 0.05 V from that of the stack with no layer, for an unknown cause. So the zero of these shifts is unsure by about that much, and those from the blank were mostly more negative than the measured ones.", "threshold_shift_of_all_cells_V": {"mean": -0.789, "standard_error": 0.092, "cells": 127, "mean_from_the_stack_with_no_layer": -0.521}, "r2SCAN": {"vacuum_step_hafnia_less_silica_eV": 0.629, "slab_gap_eV": 4.242, "highest_filled_state_shares": {"Si": 0.0, "O": 0.95, "Hf": 0.05, "Rb": 0.0, "Dy": 0.0}, "lowest_empty_state_shares": {"Si": 0.1, "O": 0.6, "Hf": 0.11, "Rb": 0.01, "Dy": 0.18}, "threshold_shift_V": -1.026, "largest_force_left_eV_per_angstrom": 0.104, "dopants": {"Dy": {"effective_coordination_number": 4.89, "oxygen_bond_angstrom": 2.24, "share_of_its_oxygens_on_Si": 0.46, "share_of_its_oxygens_on_Hf": 0.67}, "Rb": {"effective_coordination_number": 9.68, "oxygen_bond_angstrom": 3.003, "share_of_its_oxygens_on_Si": 0.75, "share_of_its_oxygens_on_Hf": 0.5}}, "Si_O_Si_bridges": 41, "oxygens_on_one_Si": 14, "O_O_bonds": 0}, "structure_from_the_learned_potentials": {"cell_angstrom": [10.5, 10.5, 30.0], "elements": "Si O O Si Si Si Si O O Si Si O Si O O O O O O Si O O Si O O O O Si O Si O Si O O O O O O Si O O O Si O Si O Si Si O Si O Si Si O O Si O O O O O O O Si O Si O O O O O O O O O O Hf O O O O O O Hf Hf O Hf Hf Hf Hf O Hf O O Hf Hf Hf O O O O O O Hf Hf O O O O O O O Hf O O Hf O O O O O Hf O Hf O O O O O O O Hf O Hf O Hf Hf O O O Hf O Hf Hf O Rb O O O Dy Dy O Dy O Dy O Dy Dy O O O Rb", "tags": "111001111100101010001101100110101000101010111000011100101001101101110101111211211211111112111211211121221121112122111221211122121221121121112211111111111111111111", "positions_angstrom": [[0.406, 9.993, 14.562], [4.616, 4.399, 10.81], [2.174, 8.38, 11.066], [3.596, 3.694, 6.628], [5.059, 10.08, 8.448], [1.999, 4.839, 12.85], [9.66, 4.469, 14.268], [9.069, 1.512, 11.678], [1.412, 9.054, 13.502], [0.859, 8.426, 12.056], [6.963, 6.134, 8.215], [6.933, 4.547, 8.506], [10.295, 0.564, 11.204], [4.485, 0.013, 5.237], [3.158, 5.681, 13.678], [4.47, 0.942, 7.752], [1.197, 1.27, 11.538], [0.477, 1.61, 7.895], [4.698, 9.013, 7.3], [1.615, 8.083, 7.087], [3.222, 5.499, 16.457], [10.366, 5.882, 9.352], [4.222, 6.594, 6.581], [10.18, 3.842, 11.052], [7.584, 3.509, 10.867], [10.227, 4.294, 7.237], [6.672, 10.283, 8.614], [3.84, 8.617, 11.059], [2.588, 3.355, 12.68], [5.058, 1.201, 6.234], [6.892, 9.862, 18.008], [3.952, 9.093, 5.836], [10.021, 0.136, 9.695], [4.401, 7.62, 5.3], [2.312, 8.982, 5.878], [0.42, 6.954, 7.014], [8.798, 5.787, 14.633], [8.428, 6.353, 7.513], [4.305, 3.255, 9.739], [5.656, 6.439, 7.323], [10.436, 7.176, 12.365], [4.059, 3.789, 8.176], [2.642, 1.892, 11.96], [3.379, 2.115, 10.517], [7.076, 3.194, 9.338], [4.502, 2.638, 5.784], [7.608, 0.792, 7.715], [0.862, 3.185, 7.712], [8.03, 2.126, 8.587], [6.479, 7.31, 11.074], [1.666, 10.219, 15.571], [0.692, 4.782, 10.213], [9.959, 5.845, 7.753], [2.048, 3.235, 6.612], [7.205, 8.59, 11.725], [10.395, 0.1, 8.149], [6.992, 6.999, 9.567], [1.39, 3.783, 9.139], [3.802, 5.15, 5.98], [4.319, 9.658, 9.856], [4.184, 9.151, 12.527], [8.996, 0.065, 7.286], [0.643, 4.826, 13.736], [3.93, 6.154, 15.158], [0.916, 9.347, 7.888], [8.918, 3.123, 11.684], [5.703, 2.4, 9.564], [4.824, 7.327, 10.922], [6.688, 1.162, 6.399], [1.717, 5.372, 11.328], [2.917, 7.122, 7.496], [6.967, 6.171, 12.161], [3.515, 10.255, 20.658], [1.291, 0.962, 20.422], [9.681, 8.959, 14.87], [6.769, 0.337, 24.763], [6.027, 3.291, 18.455], [7.101, 7.974, 16.09], [8.699, 6.113, 23.122], [5.967, 2.378, 16.629], [5.984, 2.859, 13.852], [9.963, 4.073, 22.381], [2.354, 2.738, 15.413], [8.287, 9.597, 16.466], [10.244, 7.36, 19.014], [3.83, 3.029, 18.174], [2.96, 8.526, 19.567], [5.417, 6.195, 19.997], [0.239, 2.478, 21.338], [5.296, 5.913, 23.632], [9.322, 7.643, 20.922], [5.635, 2.438, 21.665], [5.996, 5.436, 18.189], [3.609, 9.504, 23.59], [6.98, 10.203, 20.005], [10.356, 5.967, 21.899], [7.635, 7.691, 22.416], [1.561, 3.698, 20.021], [8.931, 10.306, 20.229], [1.669, 6.814, 18.665], [6.681, 4.914, 24.606], [6.065, 4.077, 20.343], [0.401, 7.614, 22.886], [5.529, 9.956, 23.572], [9.681, 4.129, 18.487], [6.669, 8.34, 20.658], [7.443, 2.78, 22.673], [6.246, 6.19, 21.884], [3.805, 2.318, 20.763], [3.571, 7.626, 21.238], [2.021, 2.576, 22.507], [9.972, 5.445, 19.965], [2.773, 0.648, 22.335], [6.094, 7.984, 23.742], [9.79, 8.993, 17.839], [2.567, 4.691, 18.256], [3.675, 5.237, 19.909], [6.414, 0.369, 21.955], [4.655, 4.2, 22.609], [4.588, 7.656, 18.719], [3.542, 6.645, 24.134], [2.926, 4.136, 21.551], [9.367, 0.948, 17.042], [10.316, 0.354, 18.79], [8.577, 9.37, 23.034], [9.921, 0.905, 22.477], [1.402, 1.274, 17.877], [8.934, 2.5, 24.712], [9.275, 6.161, 17.637], [1.87, 5.739, 22.1], [4.489, 1.391, 23.159], [0.758, 2.006, 16.054], [6.176, 1.602, 19.68], [8.211, 1.029, 23.593], [0.846, 3.95, 17.434], [10.234, 9.407, 21.799], [8.335, 4.156, 23.807], [9.674, 2.37, 19.566], [0.854, 9.013, 19.889], [7.92, 3.733, 17.605], [2.492, 7.772, 22.89], [1.488, 9.703, 22.638], [3.016, 1.272, 19.174], [3.332, 9.661, 14.244], [7.475, 0.185, 15.076], [6.229, 0.617, 11.94], [3.799, 7.805, 15.246], [8.724, 3.627, 13.202], [3.516, 10.037, 18.198], [7.368, 5.878, 16.527], [7.732, 2.206, 15.401], [5.438, 5.627, 14.914], [4.374, 2.167, 15.203], [10.213, 9.607, 11.897], [8.492, 7.65, 13.24], [4.554, 10.498, 15.474], [5.537, 4.645, 12.753], [5.108, 8.978, 17.012], [9.738, 3.413, 15.482], [10.421, 1.006, 14.35], [3.319, 1.01, 13.144], [0.857, 6.913, 15.816]]}, "structure_after_r2SCAN": {"cell_angstrom": [10.5, 10.5, 30.0], "elements": "Si O O Si Si Si Si O O Si Si O Si O O O O O O Si O O Si O O O O Si O Si O Si O O O O O O Si O O O Si O Si O Si Si O Si O Si Si O O Si O O O O O O O Si O Si O O O O O O O O O O Hf O O O O O O Hf Hf O Hf Hf Hf Hf O Hf O O Hf Hf Hf O O O O O O Hf Hf O O O O O O O Hf O O Hf O O O O O Hf O Hf O O O O O O O Hf O Hf O Hf Hf O O O Hf O Hf Hf O Rb O O O Dy Dy O Dy O Dy O Dy Dy O O O Rb", "tags": "111001111100101010001101100110101000101010111000011100101001101101110101111211211211111112111211211121221121112122111221211122121221121121112211111111111111111111", "positions_angstrom": [[0.473, 10.074, 14.452], [4.592, 4.409, 10.79], [2.135, 8.395, 10.967], [3.596, 3.694, 6.628], [5.059, 10.08, 8.448], [2.017, 4.876, 12.773], [9.667, 4.609, 14.162], [9.063, 1.563, 11.652], [1.428, 9.1, 13.378], [0.824, 8.454, 11.972], [6.963, 6.134, 8.215], [6.933, 4.547, 8.506], [10.259, 0.581, 11.18], [4.485, 0.013, 5.237], [3.227, 5.678, 13.563], [4.47, 0.942, 7.752], [1.194, 1.236, 11.429], [0.477, 1.61, 7.895], [4.698, 9.013, 7.3], [1.615, 8.083, 7.087], [3.209, 5.595, 16.322], [10.361, 5.893, 9.342], [4.222, 6.594, 6.581], [10.216, 3.865, 11.047], [7.6, 3.557, 10.832], [10.227, 4.294, 7.237], [6.672, 10.283, 8.614], [3.803, 8.612, 10.992], [2.476, 3.362, 12.565], [5.058, 1.201, 6.234], [6.917, 10.012, 17.818], [3.952, 9.093, 5.836], [9.978, 0.128, 9.678], [4.401, 7.62, 5.3], [2.312, 8.982, 5.878], [0.42, 6.954, 7.014], [8.809, 5.926, 14.505], [8.428, 6.353, 7.513], [4.306, 3.258, 9.729], [5.656, 6.439, 7.323], [10.387, 7.217, 12.276], [4.059, 3.789, 8.176], [2.606, 1.901, 11.879], [3.365, 2.114, 10.45], [7.073, 3.196, 9.331], [4.502, 2.638, 5.784], [7.608, 0.792, 7.715], [0.862, 3.185, 7.712], [8.03, 2.126, 8.587], [6.459, 7.373, 11.026], [1.729, 10.196, 15.475], [0.708, 4.809, 10.196], [9.959, 5.845, 7.753], [2.048, 3.235, 6.612], [7.15, 8.677, 11.654], [10.395, 0.1, 8.149], [6.996, 7.034, 9.535], [1.39, 3.783, 9.139], [3.802, 5.15, 5.98], [4.29, 9.672, 9.821], [4.164, 9.144, 12.445], [8.996, 0.065, 7.286], [0.664, 4.948, 13.657], [3.95, 6.226, 15.051], [0.916, 9.347, 7.888], [8.927, 3.172, 11.652], [5.705, 2.406, 9.566], [4.804, 7.331, 10.844], [6.688, 1.162, 6.399], [1.75, 5.446, 11.261], [2.917, 7.122, 7.496], [6.967, 6.258, 12.116], [3.515, 10.438, 20.462], [1.283, 1.154, 20.227], [9.714, 9.086, 14.749], [6.765, 0.528, 24.57], [5.974, 3.482, 18.276], [7.134, 8.162, 15.822], [8.695, 6.304, 22.93], [5.939, 2.395, 16.552], [5.983, 2.986, 13.803], [9.959, 4.264, 22.189], [2.377, 2.874, 15.276], [8.306, 9.784, 16.277], [10.242, 7.545, 18.834], [3.819, 3.212, 18.009], [2.959, 8.716, 19.373], [5.414, 6.375, 19.821], [0.229, 2.668, 21.156], [5.292, 6.104, 23.44], [9.32, 7.823, 20.725], [5.632, 2.631, 21.482], [5.99, 5.629, 18.003], [3.605, 9.696, 23.398], [6.977, 10.401, 19.822], [10.35, 6.154, 21.712], [7.631, 7.882, 22.224], [1.583, 3.873, 19.84], [8.925, 10.5, 20.038], [1.663, 6.974, 18.478], [6.677, 5.106, 24.414], [6.077, 4.266, 20.156], [0.397, 7.805, 22.694], [5.525, 10.147, 23.38], [9.63, 4.325, 18.276], [6.666, 8.537, 20.455], [7.439, 2.971, 22.48], [6.244, 6.384, 21.695], [3.796, 2.494, 20.589], [3.564, 7.823, 21.042], [2.017, 2.767, 22.315], [9.988, 5.614, 19.764], [2.769, 0.839, 22.142], [6.09, 8.175, 23.55], [9.787, 9.177, 17.665], [2.528, 4.865, 18.148], [3.684, 5.415, 19.751], [6.41, 0.56, 21.763], [4.651, 4.391, 22.417], [4.563, 7.812, 18.533], [3.538, 6.836, 23.942], [2.922, 4.326, 21.391], [9.367, 1.138, 16.87], [10.317, 0.545, 18.612], [8.574, 9.562, 22.841], [9.918, 1.096, 22.285], [1.418, 1.424, 17.69], [8.93, 2.691, 24.519], [9.251, 6.347, 17.463], [1.866, 5.93, 21.907], [4.485, 1.582, 22.966], [0.765, 2.196, 15.916], [6.165, 1.79, 19.491], [8.207, 1.22, 23.4], [0.818, 4.117, 17.285], [10.236, 9.595, 21.622], [8.331, 4.347, 23.615], [9.672, 2.581, 19.37], [0.862, 9.187, 19.7], [7.868, 3.911, 17.363], [2.488, 7.963, 22.698], [1.484, 9.894, 22.446], [3.029, 1.453, 18.996], [3.348, 9.696, 14.156], [7.556, 0.384, 14.862], [6.22, 0.672, 12.03], [3.808, 7.867, 15.115], [8.717, 3.727, 13.143], [3.557, 10.218, 18.01], [7.354, 6.065, 16.354], [7.704, 2.402, 15.334], [5.473, 5.745, 14.829], [4.383, 2.215, 15.103], [10.151, 9.633, 11.882], [8.469, 7.801, 13.188], [4.634, 10.561, 15.286], [5.529, 4.756, 12.707], [5.157, 9.107, 16.866], [9.741, 3.565, 15.38], [10.574, 1.105, 14.203], [3.319, 1.047, 13.051], [0.881, 7.046, 15.684]]}, "notes_on_the_results": {"known_limit": "Where our DFT code holds a lanthanide's 4f shell in the core, it uses pslibrary's PAW files with an added f projector. That projector was set by agreement with VASP, so a repeat in VASP isn't wholly independent. "}, "run_times": ["melt and quench of 2 cells with the learned potential PET-MAD, 64 runs (162 atoms): 2,013 to 7,165 s each on 4 vCPUs (AMD EPYC, Intel Xeon).", "r²SCAN relaxation in our DFT code, 127 runs (162 atoms): 134 to 1,082 s each on 16 vCPUs (AMD EPYC, Intel Xeon).", "HSE06 single point in our DFT code, 4 runs (162 atoms): 441 to 840 s each on 16 vCPUs (AMD EPYC, Intel Xeon)."]}